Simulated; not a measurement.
{"formula": "HfS2", "space_group": "P-3m1", "property": "Seebeck coefficient against doping and temperature", "of": {"carriers": "holes"}, "method": {"name": "Boltzmann equation at a constant relaxation time, on r²SCAN's bands with spin–orbit coupling and without rVV10", "program": "The DFT code and BoltzTraP2 26.3.1", "known_error": "In our only tests with gaps over 1 eV in r²SCAN, on three oxides and TiCoSb, whose gaps reach 2.2 eV, it fell short of all 14 measured coefficients, typically by a third."}, "notes": ["Each mass is that of one parabolic band with as many holes and the same conductivity or Seebeck coefficient.", "The values without an axis are for grains of all orientations side by side.", "While one sign of carrier conducts, the coefficient depends on how the relaxation time changes with energy, and not on its length. The second set of values has scattering in proportion to the density of states, which in doped crystals missed measurements by more, nearly always falling short, and sometimes had the wrong sign.", "Doping only moves the Fermi level in the static crystal's bands, which is crude at 10²¹ per cm³. Phonon drag and polarons are left out, and whether the crystal can be so doped or so heated isn't calculated.", "The remaining notes are on the crystal's structure and ground state.", "The gap in r²SCAN+rVV10 is typically 20 to 30% too narrow, by our tests."], "caution": "Some of these results are doubtful; see the notes after them.", "values": {"net_doping_per_cm3": [1e+18, 1e+19, 1e+20, 1e+21], "seebeck_coefficient_microvolt_per_K": {"300 K": [581, 382, 184, 47], "600 K": [651, 452, 256, 95], "900 K": [686, 504, 308, 136]}, "seebeck_coefficient_with_scattering_by_density_of_states_microvolt_per_K": {"300 K": [576, 377, 175, 19], "600 K": [624, 425, 226, 51], "900 K": [651, 461, 264, 84]}, "seebeck_coefficient_by_axis_microvolt_per_K": {"a": {"300 K": [624, 426, 227, 72], "600 K": [709, 510, 313, 131], "900 K": [720, 562, 365, 174]}, "c": {"300 K": [571, 372, 173, 26], "600 K": [627, 429, 231, 60], "900 K": [665, 468, 271, 93]}}, "conductivity_over_relaxation_time_1e18_per_ohm_m_s": {"300 K": [0.034, 0.34, 3.4, 31], "600 K": [0.033, 0.33, 3.3, 30], "900 K": [0.032, 0.32, 3.2, 30]}, "conductivity_over_relaxation_time_by_axis_1e18_per_ohm_m_s": {"a": {"300 K": [0.0097, 0.098, 1.1, 21], "600 K": [0.014, 0.14, 1.5, 22], "900 K": [0.019, 0.18, 1.9, 24]}, "c": {"300 K": [0.084, 0.83, 8.1, 50], "600 K": [0.071, 0.71, 6.9, 47], "900 K": [0.06, 0.59, 5.8, 42]}}, "undoped_seebeck_coefficient_microvolt_per_K": {"600 K": -164, "900 K": -125}, "undoped_seebeck_coefficient_with_scattering_by_density_of_states_microvolt_per_K": {"600 K": 174, "900 K": 156}, "undoped_seebeck_coefficient_by_axis_microvolt_per_K": {"a": {"600 K": -815, "900 K": -503}, "c": {"600 K": 1026, "900 K": 738}}, "undoped_conductivity_over_relaxation_time_1e18_per_ohm_m_s": {"600 K": 4.6e-05, "900 K": 0.0059}, "undoped_conductivity_over_relaxation_time_by_axis_1e18_per_ohm_m_s": {"a": {"600 K": 4.5e-05, "900 K": 0.0062}, "c": {"600 K": 4.9e-05, "900 K": 0.0054}}, "undoped_carriers_of_each_sign_per_cm3": {"600 K": 620000000000000.0, "900 K": 8.3e+16}, "fermi_level_below_the_valence_band_top_eV": {"300 K": [-0.12, -0.06, 0.01, 0.19], "600 K": [-0.29, -0.17, -0.04, 0.17], "900 K": [-0.47, -0.29, -0.1, 0.15]}, "conductivity_mass_in_electron_masses": {"300 K": [0.82, 0.82, 0.82, 0.91], "600 K": [0.85, 0.85, 0.86, 0.93], "900 K": [0.88, 0.88, 0.89, 0.95]}, "seebeck_mass_in_electron_masses": {"300 K": [2.0, 2.0, 1.8, 1.6], "600 K": [1.7, 1.7, 1.7, 1.7], "900 K": [1.7, 1.7, 1.7, 1.8]}, "highest_power_factor_over_relaxation_time_1e10_W_per_m_K2_s": {"300 K": 12, "600 K": 28, "900 K": 55}, "doping_at_that_power_factor_per_cm3": {"300 K": 1e+20, "600 K": 4e+20, "900 K": 1e+21}, "seebeck_coefficient_at_that_power_factor_microvolt_per_K": {"300 K": 168, "600 K": 140, "900 K": 136}, "gap_of_these_bands_eV": 1.34}, "structure": {"cell": {"a": 3.63, "c": 5.879}, "sites": [["Hf", "1a", 0, 0, 0], ["S", "2d", "1/3", "2/3", 0.2446]], "relaxed_in": "r²SCAN+rVV10", "starting_structure": "a calculated one from the Materials Project"}, "ground_state": {"method": "r²SCAN+rVV10", "program": "dft", "energy_above_hull_meV_per_atom": 0, "magnetic_order": "none"}, "notes_on_the_results": {"notes": ["The undoped crystal's own electrons and holes change the coefficient by 10 μV/K or more up to 10¹⁸ per cm³ at 900 K, and the second set's often at heavier doping and lower temperature too. Those values hang on the gap, and on giving electrons and holes the same relaxation time. r²SCAN usually makes a gap too narrow. HSE06 gives these bands a gap of 1.84 eV.", "The bands have a gap of 1.34 eV, against a gap of 1.34 eV without spin–orbit coupling.", "Within 0.3 eV of their top, the valence bands have maxima at Γ (one valley), at Γ (one valley, 0.09 eV lower) and at Γ (one valley, 0.26 eV lower).", "The sums count the calculated bands' states within 1.2 eV of the band edges, with BoltzTraP2's limit on the Fermi function's argument (fd._FD_XMAX) set to 60. For the second set, our script finds the mean squared velocity at each energy in bins of 0.005 meV, on up to eight randomly shifted k-meshes.", "BoltzTraP2 interpolated the bands from 382 k-points that symmetry leaves distinct, and misses further points near the edges by about 2 meV. As a check, the sums were repeated with those further points in the interpolation, with other random shifts. That changes the given tables of Seebeck coefficients and conductivities by 2% or less, with a coefficient's size taken as at least 86 μV/K and at most 500.", "The undoped values hang on the gap, and the coefficient above all on the assumption that electrons and holes have the same relaxation time. At 600 and 900 K the two sets disagree even in its sign, so the bands alone don't settle it. At 600 and 900 K they hold only for a perfect crystal, since a real one's defects can outnumber so few carriers. At 300 K so few carriers cross the gap that they aren't given.", "The highest power factor is sought among the dopings of 10¹⁷ to 10²¹ per cm³ that give the coefficient the carriers' own sign, and leave the Fermi level within 0.5 eV of the gap. At 900 K it is still rising at one of those limits.", "The remaining notes are on the crystal's structure and ground state.", "Only estimates put some other structures of this formula higher, so one may still be lower. They rest on stored DFT results in the DFT code's r²SCAN, shifted by a fit to the scale of the DFT code's r²SCAN+rVV10. Only the shift depends on structures that a learned potential relaxed."]}, "run_times": {"this_property": ["r²SCAN single point, 2 runs (3 atoms): 2 s (196 k-points) and 3 s (700 k-points) on 4 vCPUs (AMD EPYC).", "r²SCAN single point with band energies, 2 runs (3 atoms, 196 k-points): 2 s (bands at 61 k-points) and 3 s (bands at 119 k-points) on 4 vCPUs (AMD EPYC).", "r²SCAN+SOC single point with band energies, 2 runs (3 atoms, 196 k-points): 33 s (bands at 80 k-points) and 34 s (bands at 127 k-points) on 4 vCPUs.", "r²SCAN+SOC single point with band energies (3 atoms, 196 k-points, bands at 215 k-points): 8 s on 16 vCPUs (AMD EPYC).", "BoltzTraP2, band interpolation and Boltzmann transport, 2 runs (3 atoms, 5 bands): 16 s (422 irreducible k-points) and 18 s (382 irreducible k-points) on 4 vCPUs (AMD EPYC).", "BoltzTraP2, band interpolation and search for valleys (3 atoms, 5 bands, 382 irreducible k-points): 9 s on 4 vCPUs (AMD EPYC).", "Together these used 10 vCPU-minutes."]}}